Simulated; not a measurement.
{"formula": "Mg2GeSiN4", "space_group": "Pmn2_1", "property": "Bader charges", "method": {"name": "r²SCAN, with Bader's analysis of the density", "program": "our DFT code", "known_error": "In our tests on over 100 crystals, our DFT code's and VASP's mean charges of an element differed by 0.01 e in the median, and by about 0.3 e at most, in perchlorates, where our DFT code's match a calculation with all the electrons."}, "notes": ["A Bader charge is not an oxidation state: in a salt it's usually smaller, and in an alloy it also counts how the atoms share the space.", "Our own script averages the atoms' charges, and gives any maximum of the density on a bond between two like atoms of a non-metal or metalloid to those atoms.", "The remaining notes are on the crystal's structure and ground state.", "The gap in r²SCAN is typically 20 to 30% too narrow, by our tests."], "values": {"mean_charges_e": {"Mg": 1.7, "Ge": 2.06, "Si": 3.15, "N": -2.15}, "mean_basin_volumes_Å3": {"Mg": 5.1, "Ge": 8.8, "Si": 3.3, "N": 16.6}}, "structure": {"cell": {"a": 6.137, "b": 5.701, "c": 5.083}, "sites": [["Mg", "4b", 0.2497, 0.1688, 0], ["Ge", "2a", 0, 0.3494, 0.4904], ["Si", "2a", 0, 0.657, 0.99], ["N", "2a", 0, 0.377, 0.1261], ["N", "2a", 0, 0.6393, 0.6487], ["N", "4b", 0.2395, 0.8121, 0.0858]], "relaxed_in": "r²SCAN", "starting_structure": "a calculated one from the Alexandria database"}, "ground_state": {"method": "r²SCAN", "program": "our DFT code", "energy_above_hull_meV_per_atom": 55, "magnetic_order": "none"}, "run_times": {"this_property": ["Our DFT code, r²SCAN single point with Bader charges (16 atoms, 240 k-points): 27 s on 4 vCPUs (AMD EPYC)."]}}